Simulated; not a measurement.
{"formula": "KMnF3", "space_group": "Pm-3m", "property": "the elastic constants, and the bulk, shear and Young's moduli", "method": {"name": "small strains, starting from the crystal as relaxed in LAK", "program": "VASP 6.6.1", "run_in": "LAK", "as_run": ["VASP strained the relaxed crystal, in LAK."], "in_general": "The cell is strained slightly along each independent direction, its atoms are relaxed, and the elastic constants are read from the stresses, in the ground state's own method and magnetic order. The moduli are Hill's means for a dense polycrystal at 0 K. They say how a perfect crystal gives at first, and nothing of when it yields or breaks. Our DFT code, VASP or ABINIT gives the forces and stresses, and our own scripts fit the constants to them. Outside our DFT code they also relax the atoms, and they correct VASP's stress for its cutoff."}, "notes": ["VASP strained the relaxed crystal, in LAK."], "structure": {"cell": {"a": 4.192}, "sites": [["K", "1a", 0, 0, 0], ["Mn", "1b", 0.5, 0.5, 0.5], ["F", "3c", 0, 0.5, 0.5]], "relaxed_in": "LAK", "starting_structure": "a measured one from the Crystallography Open Database"}, "values": {"bulk_modulus_in_GPa": 73, "shear_modulus_in_GPa": 32, "Young's_modulus_in_GPa": 83}, "notes_on_the_results": {"notes": ["Elastic constants in GPa (atoms relaxed under strains of about 1%): C₁₁ = 130, C₁₂ = 43.9, C₄₄ = 25.6.", "A polycrystal, by Hill's mean: bulk modulus 72.7 GPa, shear modulus 31.6 GPa, Young's modulus 82.8 GPa, Poisson's ratio 0.31."]}, "run_times": {"this_calculation": ["The learned potential PET-OMat, finite-difference Hessian to precondition DFT's relaxation, 3 runs (10 atoms): 1 s each on 4 vCPUs (AMD EPYC), summing to 3 s.", "VASP, LAK relaxation in a fixed cell for the elastic constants, 3 runs (10 atoms, 5×5×5 k-mesh, spin-polarised, 1 step): 3.6 to 4.1 min each on 16 vCPUs, summing to 12 min.", "Together these used 3.1 vCPU-hours."]}}